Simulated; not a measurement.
{"formula": "Ba2DySbO6", "space_group": "Fm-3m", "property": "point defect", "of": {"defect": "Dy vacancy"}, "method": {"name": "HSE06 supercell at one k-point, with the atoms held where r²SCAN left them after a search in PBEsol, and corrected for its size", "program": "VASP 6.6.1, with our DFT code for the band gap and the permittivities, and pydefect 0.10.1 for the correction", "known_error": "This sort of defect wasn't checked systematically, but donors' levels deeper than 0.1 eV were 0.3 eV from measured ones on average, and anion vacancies' 0.5 eV; it binds localised holes less deeply than our study in r²SCAN, by up to 2 eV in the widest gaps."}, "notes": ["At a charge of −1 or above, the vacancy's holes can bond the anions around it in many ways. So further starting structures brought those anions together, or moved one towards the empty site. The most promising new structures, if any, were also relaxed in r²SCAN, and count where it finds them clearly lower. A still lower one isn't ruled out.", "Each charge's spin was chosen at a k-point that splits degenerate levels, and in PBEsol unless another came close there, so a higher one may be the true one. Only the nearest neighbours are listed, so longer bonds may be left out.", "The remaining notes are on the crystal's structure and ground state.", "Dy is calculated as trivalent, with its 4f electrons held in the core, so their moment and levels are left out. Its PAW file is pslibrary's, regenerated with an added f projector that was set by agreement with VASP.", "The gap in r²SCAN is usually too narrow, but the 4f levels that are left out, above all Pr's and Tb's, can really lie inside a wide gap, and make the real one narrower still.", "The ground state's values with spin–orbit coupling are our DFT code's without it, plus the changes that VASP finds in r²SCAN, since our DFT code can't add it with our PAW files that hold 4f electrons in the core."], "caution": "Some of these results are doubtful; see the notes after them.", "values": {"host_band_gap_eV": 5.64, "stable_charges": [1, 0, -3], "transition_levels": [{"charges": "+1/0", "above_valence_band_eV": 1.12, "below_conduction_band_eV": 4.51}, {"charges": "0/-3", "above_valence_band_eV": 1.26, "below_conduction_band_eV": 4.38}]}, "structure": {"cell": {"a": 8.434}, "sites": [["Ba", "8c", 0.25, 0.25, 0.25], ["Dy", "4a", 0, 0, 0], ["Sb", "4b", 0.5, 0.5, 0.5], ["O", "24e", 0.2639, 0, 0]], "relaxed_in": "r²SCAN", "starting_structure": "a measured one from the Crystallography Open Database"}, "ground_state": {"method": "r²SCAN", "program": "our DFT code", "energy_above_hull_meV_per_atom": 0, "magnetic_order_without_4f_moments": "none"}, "notes_on_the_results": {"notes": ["Charges from +1 to −3 were calculated, in a supercell of 60 atoms whose images lie 10.3 Å apart. There, at one mean-value k-point, away from Γ, VASP relaxed 27 defect structures with PBEsol, and then, with r²SCAN, the best at each charge that the defect held. A relaxation stops, often at its first step in the second functional, once it is predicted to gain under 4 meV more in the first or 8 meV in the second, and that gain is counted. One that runs out of steps may have up to 50 meV left. The size correction (after Kumagai and Oba) uses a static permittivity of 22.", "VASP then ran HSE06 on five of the defect's structures and on the perfect cell, with the atoms held. Those are the states that were stable in r²SCAN or might become so, and the hybrid hasn't tested any other charge. The valence-band top is the perfect cell's highest level, moved by r²SCAN's step from its k-point to the true top, and the gap of 5.6 eV is HSE06's by our DFT code. These values leave out spin–orbit coupling, which hardly changes the ground state's gap. The 4f electrons of Dy are held in the core, so any band edge, level or trapping that they would bring is left out.", "As the Fermi level rises through the gap, the defect's charge goes from +1 to 0, then −3. (+1/0) lies 1.12 eV above the valence-band top and 4.51 eV below the conduction-band bottom. (0/−3) lies 1.26 eV above the valence-band top and 4.38 eV below the conduction-band bottom. It takes more than one electron at once (negative U), and there the charge −1 lies 0.60 eV higher and −2 lies 0.32 eV higher.", "Counting from the valence-band top, the study from r²SCAN's energies, in the same gap, has (+1/−2) at 1.21 eV; (−2/−3) at 1.27 eV. That study's energy at a charge of −2 isn't plain r²SCAN's, whose self-interaction tends to spread a carrier. The trapped hole's energy is taken from its orbital, as calculated in the same structure without that carrier.", "At a charge of −3, its 6 nearest O (at first 2.23 Å away) move about 0.1 Å outwards. At a charge of 0, with one unpaired electron and 91% of the atoms' spin on two O, one O atom nearby moves 1.8 Å, and then has 1 O at 1.36 Å. At a charge of +1, with two unpaired electrons and 88% of the atoms' spin on two O, one O atom nearby moves 1.1 Å towards the site, and then has 1 O at 1.25 Å, while one other O atom moves 0.9 Å towards the site.", "At a charge of +1, HSE06 leaves a force of 2.6 eV/Å, net of any in the perfect cell, on an atom, so that state might gain up to some tenths of an eV by relaxing. With self-interaction taken out, the study in r²SCAN traps a hole 1.27 eV from the valence-band top, at a charge of −2. Methods can differ by half an eV or more on such a carrier, even on one structure.", "HSE06 often makes so wide a gap too narrow, by a few tenths of an eV or, in the widest, by over 2 eV, so levels may lie further from one edge or both than is given, and one just inside the true gap may be missed."]}, "run_times": {"this_property": ["Our DFT code, r²SCAN single point (10 atoms, 4×4×4 k-mesh): 7 s on 4 vCPUs (Intel Xeon Platinum 8488C).", "Our DFT code, HSE06 single point with band energies (10 atoms, 4×4×4 k-mesh, bands at 1 k-point): 17 s on 16 vCPUs (Intel Xeon).", "Our DFT code, r²SCAN single point with band energies (10 atoms, 5×5×5 k-mesh, bands at 4 k-points): 6 s on 4 vCPUs (Intel Xeon).", "Our DFT code, r²SCAN DFPT Γ-point phonons, permittivity and Born charges with their ground state (10 atoms, 4×4×4 k-mesh, 4×4×4 k-mesh for the field's response in a reduced basis, 8×8×8 k-mesh for the sum of the electric susceptibility): 5.1 min on 4 vCPUs (Intel Xeon 6975P-C).", "pydefect, finite-size charge corrections, 34 runs: 1 to 3 s each on 4 vCPUs, summing to 71 s.", "Its runs, timed or not, include those on the perfect crystal, and the semilocal search for the defect's structures."]}}